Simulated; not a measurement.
{"material": "amorphous Ti₀.₇Al₀.₃O₁.₈₅ on SiGe₃", "family": "amorphous insulators on silicon, germanium and other cubic channels", "design": {"channel": "SiGe3", "host": "Ti", "guest": "Al", "share": 0.3, "nitrogen": 0}, "what": "one periodic stack of amorphous Ti₀.₇Al₀.₃O₁.₈₅ and SiGe₃(001), with two interfaces", "formula": "Al14Ti32Ge64O101Si24", "method": "A stack is periodic, with two abrupt interfaces on SiGe₃(001), and has no native oxide, interlayer, hydrogen or fixed charge. The insulator has just enough extra anions to take the electrons of the faces' cut bonds. The channel is an unstrained, ordered cell of eight atoms, and not a random alloy. The insulator was melted and quenched between the faces by the learned potential PET-MAD, with every mass set to 25 u, under restraints that keep the channel whole, its back bonds free of anions, the anions apart and the film unpolarised. Then r²SCAN relaxed it for up to about eight steps at one k-point, with the channel's inner planes held, and lined up the two sides by the potentials at their atoms. The insulator's edges are medians over 6 cells of the glass alone, which PET-MAD quenched and r²SCAN relaxed. They are from PBE0 with 1/ε∞ of exact exchange, in one snapshot of PET-MAD's zero-point and 300 K vibrations. The channel's edges are HSE06's at r²SCAN's lattice, with the valence edge raised as spin–orbit coupling raises r²SCAN's. The code is our DFT code, but for the channel's lattice and spin–orbit shift and the glass's ε∞, which are VASP's.", "check_against_measurements": {"summary": "This method failed its check, against internal photoemission from one group on 12 channels and photoemission from seven groups on silicon. Between channels, a change in the insulator's conduction edge over the channel's valence edge was 0.68 eV off (root mean square), where 0.5 was allowed and predicting no change gives 0.70. A change of insulator was 0.69 eV off for electrons, against 0.64, and 0.87 for holes, against 0.92. Without silica, both were about twice as far off as predicting no change. Against internal photoemission, the conduction edges of insulators other than silica lay 0.5 eV too low on silicon, on average, and 0.5 eV too high on germanium. Barriers for holes were 0.7 eV too high on average, and Al₂O₃'s and HfO₂'s on silicon 0.9 to 2.3 eV too high. Nine of the alloy channels weren't compared, SiGe among them. The channel's gap, which the barrier for electrons subtracts, is unchecked, as are the density, the permittivity and the bonds.", "properties": {}}, "caveats": ["The potential feels no long-range field, and it sets where the ions near the interface end up, and so the interface's dipole. Melting eight pairs again in r²SCAN moved their mean barriers by up to 0.7 eV, and the standard errors leave that out.", "A stack has a gap if r²SCAN gives it over 0.3 eV at its one k-point. The others are averaged in, and the mean is unsound if they are the majority.", "By our own rule, a cell is partly crystallised if its cations' strongest Bragg peak is over half a perfect crystal's. Glassy ones have 0.15 to 0.4 of it, and some lie between.", "The hybrid's gaps of these glasses can miss those of real films by about 2 eV either way. Silica's is 9.9 eV against a measured 8.9 (Afanas'ev and Stesmans, 2000)."], "this_stack": {"electron_barrier_ev": 1.186, "hole_barrier_ev": 3.287, "r2scan_gap_at_one_k_point_ev": 0.362}, "mean_of_all_stacks": {"electron_barrier_ev": 0.985, "hole_barrier_ev": 3.488, "percent_with_a_gap": 90.0}, "partly_crystallised": false, "strongest_bragg_peak_of_the_cations": 0.182, "mean_atom_of_the_channel_faces": {"bonds_to_insulator_anions": 2.062, "bonds_to_insulator_cations": 0.062, "bonds_along_the_face": 0.0, "share_with_under_four_bonds": 0.062}, "largest_force_left_ev_angstrom": 0.085, "quench_ps": 13.8, "structure_from_learned_potential": {"lattice_angstrom": [[11.229, 0.0, 0.0], [0.0, 11.229, 0.0], [0.0, 0.0, 32.242]], "sites_fractional": [["Ge", 0.9659, 0.9832, 0.4391], ["Ge", 0.2843, 0.2762, 0.4388], ["Ge", 0.0421, 0.5249, 0.4371], ["Ge", 0.2547, 0.7387, 0.4355], ["Ge", 0.5411, 0.0328, 0.4344], ["Ge", 0.7516, 0.2601, 0.441], ["Ge", 0.5088, 0.4723, 0.4321], ["Ge", 0.7413, 0.7626, 0.4349], ["Ge", 0.3779, 0.1246, 0.3938], ["Ge", 0.3892, 0.6221, 0.3921], ["Ge", 0.8706, 0.1305, 0.3927], ["Ge", 0.874, 0.62, 0.3952], ["Si", 0.142, 0.3816, 0.3925], ["Si", 0.1278, 0.8807, 0.3966], ["Si", 0.6375, 0.3655, 0.3865], ["Si", 0.6346, 0.8896, 0.3879], ["Si", 0.2483, 0.0009, 0.3513], ["Si", 0.2576, 0.5036, 0.3485], ["Si", 0.7566, 0.0068, 0.3464], ["Si", 0.7526, 0.5007, 0.3485], ["Ge", 0.0076, 0.2545, 0.3514], ["Ge", 0.0023, 0.7524, 0.3518], ["Ge", 0.4995, 0.2483, 0.3478], ["Ge", 0.5063, 0.7574, 0.3492], ["Ge", 0.1264, 0.1236, 0.3047], ["Ge", 0.3736, 0.3764, 0.3047], ["Ge", 0.1264, 0.6236, 0.3047], ["Ge", 0.3736, 0.8764, 0.3047], ["Ge", 0.6264, 0.1236, 0.3047], ["Ge", 0.8736, 0.3764, 0.3047], ["Ge", 0.6264, 0.6236, 0.3047], ["Ge", 0.8736, 0.8764, 0.3047], ["Ge", 0.0014, 0.9986, 0.2602], ["Ge", 0.2486, 0.2514, 0.2602], ["Ge", 0.0014, 0.4986, 0.2602], ["Ge", 0.2486, 0.7514, 0.2602], ["Ge", 0.5014, 0.9986, 0.2602], ["Ge", 0.7486, 0.2514, 0.2602], ["Ge", 0.5014, 0.4986, 0.2602], ["Ge", 0.7486, 0.7514, 0.2602], ["Ge", 0.3736, 0.1236, 0.2167], ["Ge", 0.3736, 0.6236, 0.2167], ["Ge", 0.8736, 0.1236, 0.2167], ["Ge", 0.8736, 0.6236, 0.2167], ["Si", 0.1264, 0.3764, 0.2167], ["Si", 0.1264, 0.8764, 0.2167], ["Si", 0.6264, 0.3764, 0.2167], ["Si", 0.6264, 0.8764, 0.2167], ["Si", 0.2486, 0.9986, 0.1741], ["Si", 0.2486, 0.4986, 0.1741], ["Si", 0.7486, 0.9986, 0.1741], ["Si", 0.7486, 0.4986, 0.1741], ["Ge", 0.0014, 0.2514, 0.1741], ["Ge", 0.0014, 0.7514, 0.1741], ["Ge", 0.5014, 0.2514, 0.1741], ["Ge", 0.5014, 0.7514, 0.1741], ["Ge", 0.1264, 0.1236, 0.1306], ["Ge", 0.3736, 0.3764, 0.1306], ["Ge", 0.1264, 0.6236, 0.1306], ["Ge", 0.3736, 0.8764, 0.1306], ["Ge", 0.6264, 0.1236, 0.1306], ["Ge", 0.8736, 0.3764, 0.1306], ["Ge", 0.6264, 0.6236, 0.1306], ["Ge", 0.8736, 0.8764, 0.1306], ["Ge", 0.002, 0.9998, 0.0847], ["Ge", 0.2489, 0.2503, 0.0839], ["Ge", 0.0105, 0.4967, 0.0843], ["Ge", 0.2487, 0.7468, 0.0862], ["Ge", 0.5063, 0.9998, 0.0834], ["Ge", 0.7566, 0.2379, 0.0867], ["Ge", 0.5007, 0.5019, 0.0878], ["Ge", 0.7535, 0.7458, 0.0851], ["Ge", 0.3766, 0.1277, 0.039], ["Ge", 0.3545, 0.6007, 0.0438], ["Ge", 0.8708, 0.11, 0.0371], ["Ge", 0.8798, 0.6179, 0.0412], ["Si", 0.141, 0.3823, 0.0373], ["Si", 0.1309, 0.8787, 0.043], ["Si", 0.6395, 0.379, 0.0513], ["Si", 0.6301, 0.8655, 0.0408], ["Si", 0.2835, 0.9662, 0.0008], ["Si", 0.2832, 0.4412, 0.9798], ["Si", 0.7661, 0.9577, 0.9932], ["Si", 0.773, 0.4668, 0.0045], ["Ge", 0.9855, 0.2659, 0.9989], ["Ge", 0.9898, 0.7665, 0.9994], ["Ge", 0.505, 0.2858, 0.0045], ["Ge", 0.4778, 0.7429, 0.0061], ["Ti", 0.0438, 0.9935, 0.5389], ["O", 0.6701, 0.8055, 0.7858], ["O", 0.5048, 0.6793, 0.9576], ["Ti", 0.5014, 0.5198, 0.8504], ["Ti", 0.5707, 0.1144, 0.7093], ["Ti", 0.7965, 0.5634, 0.6904], ["O", 0.9607, 0.517, 0.8293], ["Ti", 0.2371, 0.9613, 0.9004], ["Al", 0.3763, 0.7731, 0.8619], ["O", 0.2236, 0.2237, 0.5872], ["O", 0.5612, 0.4851, 0.8991], ["Ti", 0.9297, 0.5923, 0.7765], ["O", 0.8477, 0.6143, 0.6413], ["O", 0.7867, 0.516, 0.7549], ["Ti", 0.6503, 0.1411, 0.9221], ["O", 0.8356, 0.4955, 0.5273], ["Ti", 0.9829, 0.4678, 0.5381], ["O", 0.1389, 0.2034, 0.7671], ["Al", 0.6662, 0.9672, 0.7837], ["O", 0.7804, 0.2055, 0.891], ["Ti", 0.47, 0.056, 0.8347], ["O", 0.4743, 0.3426, 0.6021], ["Al", 0.5526, 0.6376, 0.663], ["Ti", 0.0977, 0.4392, 0.858], ["O", 0.2244, 0.7637, 0.7226], ["Ti", 0.6766, 0.5678, 0.518], ["Al", 0.5472, 0.5329, 0.9494], ["O", 0.8652, 0.8588, 0.9749], ["O", 0.8615, 0.9713, 0.7789], ["O", 0.442, 0.0262, 0.7154], ["O", 0.6955, 0.0171, 0.7307], ["Ti", 0.1107, 0.6519, 0.7067], ["O", 0.4057, 0.5941, 0.6743], ["O", 0.994, 0.4112, 0.757], ["O", 0.8575, 0.7007, 0.8115], ["Al", 0.2155, 0.0778, 0.7847], ["O", 0.0121, 0.2598, 0.6463], ["O", 0.5374, 0.7407, 0.6243], ["Al", 0.6899, 0.1353, 0.6152], ["Ti", 0.58, 0.6805, 0.7567], ["O", 0.1048, 0.9656, 0.8081], ["O", 0.2384, 0.0021, 0.955], ["O", 0.8041, 0.6996, 0.8902], ["O", 0.2295, 0.3796, 0.8866], ["O", 0.7423, 0.2895, 0.6197], ["O", 0.6087, 0.4969, 0.4735], ["Al", 0.7748, 0.1871, 0.8341], ["O", 0.9416, 0.6278, 0.7153], ["O", 0.7905, 0.7169, 0.5648], ["Ti", 0.9455, 0.9646, 0.8264], ["O", 0.3942, 0.3817, 0.4538], ["O", 0.379, 0.6136, 0.8599], ["O", 0.6739, 0.9006, 0.519], ["O", 0.7746, 0.689, 0.485], ["Ti", 0.9382, 0.6633, 0.8612], ["O", 0.1888, 0.5094, 0.7208], ["O", 0.4945, 0.978, 0.4828], ["Ti", 0.1692, 0.2565, 0.9141], ["O", 0.7819, 0.9089, 0.8589], ["Al", 0.0637, 0.2237, 0.5963], ["O", 0.6334, 0.1519, 0.4503], ["O", 0.6593, 0.6674, 0.7056], ["Ti", 0.2848, 0.1447, 0.536], ["O", 0.2874, 0.7222, 0.59], ["O", 0.1322, 0.6492, 0.4511], ["O", 0.8689, 0.3714, 0.9863], ["O", 0.3535, 0.8828, 0.6558], ["O", 0.9912, 0.8239, 0.8668], ["O", 0.1192, 0.6498, 0.6524], ["Al", 0.5535, 0.0141, 0.5373], ["O", 0.4366, 0.4267, 0.9777], ["O", 0.0695, 0.694, 0.7748], ["O", 0.4343, 0.1277, 0.5409], ["O", 0.2929, 0.7883, 0.8138], ["O", 0.0171, 0.0698, 0.5925], ["O", 0.3411, 0.77, 0.4796], ["Ti", 0.6224, 0.4034, 0.6102], ["O", 0.342, 0.1253, 0.8125], ["O", 0.3737, 0.9478, 0.8718], ["O", 0.0528, 0.7347, 0.9514], ["O", 0.7928, 0.3028, 0.7997], ["O", 0.248, 0.961, 0.7496], ["O", 0.8273, 0.4001, 0.6893], ["Ti", 0.3596, 0.8858, 0.7108], ["O", 0.2039, 0.0023, 0.5378], ["O", 0.8233, 0.0943, 0.6412], ["O", 0.246, 0.3078, 0.9628], ["O", 0.3238, 0.3595, 0.6691], ["Al", 0.9407, 0.171, 0.897], ["O", 0.2423, 0.4759, 0.5969], ["O", 0.1781, 0.4271, 0.8098], ["O", 0.7143, 0.0015, 0.9481], ["O", 0.4677, 0.7716, 0.7365], ["Ti", 0.1593, 0.3591, 0.7612], ["O", 0.0381, 0.6055, 0.574], ["O", 0.4891, 0.3746, 0.8231], ["O", 0.2433, 0.5549, 0.9535], ["O", 0.945, 0.0134, 0.9096], ["Ti", 0.8672, 0.8775, 0.9059], ["O", 0.922, 0.1199, 0.8403], ["Ti", 0.864, 0.2536, 0.6628], ["Ti", 0.4087, 0.8144, 0.6045], ["Al", 0.1798, 0.6176, 0.6024], ["Al", 0.8581, 0.0385, 0.7274], ["O", 0.2422, 0.2186, 0.4872], ["Ti", 0.4828, 0.3618, 0.7682], ["Ti", 0.347, 0.4805, 0.7057], ["O", 0.5875, 0.1348, 0.6561], ["O", 0.9656, 0.8572, 0.5378], ["Ti", 0.3184, 0.3487, 0.6135], ["O", 0.6614, 0.0952, 0.8172], ["Ti", 0.1825, 0.8202, 0.7785], ["O", 0.5793, 0.7647, 0.4489], ["O", 0.6563, 0.0821, 0.5688], ["O", 0.0036, 0.3242, 0.5618], ["O", 0.8581, 0.1992, 0.7205], ["O", 0.0199, 0.2122, 0.9473], ["Ti", 0.8444, 0.3538, 0.7509], ["O", 0.4631, 0.889, 0.5558], ["O", 0.0828, 0.589, 0.8867], ["Ti", 0.4941, 0.8, 0.4986], ["O", 0.6345, 0.506, 0.6538], ["O", 0.0422, 0.4545, 0.4854], ["O", 0.5947, 0.2302, 0.9639], ["O", 0.5444, 0.7874, 0.8641], ["O", 0.3846, 0.8676, 0.9932], ["O", 0.9421, 0.846, 0.6219], ["O", 0.5731, 0.2559, 0.7392], ["O", 0.0243, 0.303, 0.8795], ["O", 0.331, 0.3485, 0.7493], ["O", 0.5367, 0.1177, 0.8877], ["O", 0.5544, 0.6752, 0.526], ["O", 0.6881, 0.5187, 0.9699], ["O", 0.4919, 0.5147, 0.7461], ["O", 0.2494, 0.7857, 0.901], ["Ti", 0.6816, 0.7485, 0.8425], ["Al", 0.9448, 0.9918, 0.6397], ["Ti", 0.8061, 0.8198, 0.5201], ["O", 0.1823, 0.111, 0.8868], ["Ti", 0.9142, 0.7048, 0.6001], ["O", 0.6074, 0.6117, 0.8158], ["O", 0.6387, 0.4822, 0.5646], ["O", 0.8562, 0.8751, 0.4569], ["Al", 0.1704, 0.6648, 0.9245], ["O", 0.5084, 0.9577, 0.7955], ["O", 0.0036, 0.0503, 0.4875], ["O", 0.9616, 0.9843, 0.6933]]}, "structure_after_r2scan": {"lattice_angstrom": [[11.229, 0.0, 0.0], [0.0, 11.229, 0.0], [0.0, 0.0, 32.242]], "sites_fractional": [["Ge", 0.9511, 0.9853, 0.439], ["Ge", 0.2755, 0.2765, 0.4378], ["Ge", 0.0308, 0.5234, 0.4362], ["Ge", 0.2435, 0.7352, 0.4352], ["Ge", 0.5308, 0.0291, 0.4345], ["Ge", 0.7385, 0.2535, 0.4513], ["Ge", 0.5036, 0.4679, 0.4334], ["Ge", 0.7278, 0.7595, 0.4341], ["Ge", 0.3729, 0.1257, 0.3934], ["Ge", 0.3858, 0.6211, 0.3922], ["Ge", 0.8581, 0.1403, 0.3929], ["Ge", 0.8652, 0.6204, 0.3949], ["Si", 0.1343, 0.3813, 0.3922], ["Si", 0.12, 0.8812, 0.3961], ["Si", 0.6399, 0.3592, 0.3888], ["Si", 0.6284, 0.8906, 0.3875], ["Si", 0.2454, 0.9994, 0.3511], ["Si", 0.255, 0.5018, 0.3492], ["Si", 0.7548, 0.0068, 0.3474], ["Si", 0.7487, 0.4966, 0.3489], ["Ge", 0.0038, 0.2523, 0.351], ["Ge", 0.998, 0.7507, 0.352], ["Ge", 0.5003, 0.2495, 0.3488], ["Ge", 0.5038, 0.7552, 0.3489], ["Ge", 0.1264, 0.1236, 0.3047], ["Ge", 0.3736, 0.3764, 0.3047], ["Ge", 0.1264, 0.6236, 0.3047], ["Ge", 0.3736, 0.8764, 0.3047], ["Ge", 0.6264, 0.1236, 0.3047], ["Ge", 0.8736, 0.3764, 0.3047], ["Ge", 0.6264, 0.6236, 0.3047], ["Ge", 0.8736, 0.8764, 0.3047], ["Ge", 0.0014, 0.9986, 0.2602], ["Ge", 0.2486, 0.2514, 0.2602], ["Ge", 0.0014, 0.4986, 0.2602], ["Ge", 0.2486, 0.7514, 0.2602], ["Ge", 0.5014, 0.9986, 0.2602], ["Ge", 0.7486, 0.2514, 0.2602], ["Ge", 0.5014, 0.4986, 0.2602], ["Ge", 0.7486, 0.7514, 0.2602], ["Ge", 0.3736, 0.1236, 0.2167], ["Ge", 0.3736, 0.6236, 0.2167], ["Ge", 0.8736, 0.1236, 0.2167], ["Ge", 0.8736, 0.6236, 0.2167], ["Si", 0.1264, 0.3764, 0.2167], ["Si", 0.1264, 0.8764, 0.2167], ["Si", 0.6264, 0.3764, 0.2167], ["Si", 0.6264, 0.8764, 0.2167], ["Si", 0.2486, 0.9986, 0.1741], ["Si", 0.2486, 0.4986, 0.1741], ["Si", 0.7486, 0.9986, 0.1741], ["Si", 0.7486, 0.4986, 0.1741], ["Ge", 0.0014, 0.2514, 0.1741], ["Ge", 0.0014, 0.7514, 0.1741], ["Ge", 0.5014, 0.2514, 0.1741], ["Ge", 0.5014, 0.7514, 0.1741], ["Ge", 0.1264, 0.1236, 0.1306], ["Ge", 0.3736, 0.3764, 0.1306], ["Ge", 0.1264, 0.6236, 0.1306], ["Ge", 0.3736, 0.8764, 0.1306], ["Ge", 0.6264, 0.1236, 0.1306], ["Ge", 0.8736, 0.3764, 0.1306], ["Ge", 0.6264, 0.6236, 0.1306], ["Ge", 0.8736, 0.8764, 0.1306], ["Ge", 0.9981, 0.0022, 0.0849], ["Ge", 0.2453, 0.2525, 0.0842], ["Ge", 0.0065, 0.4997, 0.0838], ["Ge", 0.2462, 0.7488, 0.0863], ["Ge", 0.5028, 0.0017, 0.0839], ["Ge", 0.7518, 0.2411, 0.0867], ["Ge", 0.4955, 0.506, 0.088], ["Ge", 0.75, 0.7487, 0.0857], ["Ge", 0.3708, 0.1288, 0.0388], ["Ge", 0.3471, 0.6008, 0.0428], ["Ge", 0.8622, 0.1104, 0.0371], ["Ge", 0.8708, 0.6192, 0.0404], ["Si", 0.1319, 0.3797, 0.037], ["Si", 0.1242, 0.8787, 0.0427], ["Si", 0.6304, 0.3801, 0.0515], ["Si", 0.622, 0.8649, 0.0415], ["Si", 0.2779, 0.9663, 0.0017], ["Si", 0.2657, 0.4424, 0.9809], ["Si", 0.7533, 0.9605, 0.995], ["Si", 0.7611, 0.4673, 0.0043], ["Ge", 0.9736, 0.266, 0.9994], ["Ge", 0.9788, 0.77, 0.9991], ["Ge", 0.4951, 0.2884, 0.0043], ["Ge", 0.4714, 0.743, 0.0065], ["Ti", 0.026, 0.9917, 0.5387], ["O", 0.6484, 0.8065, 0.7857], ["O", 0.4933, 0.6793, 0.9575], ["Ti", 0.4839, 0.5198, 0.85], ["Ti", 0.5465, 0.1171, 0.708], ["Ti", 0.7756, 0.5622, 0.6891], ["O", 0.9397, 0.5167, 0.8276], ["Ti", 0.2232, 0.9601, 0.9017], ["Al", 0.3565, 0.7734, 0.861], ["O", 0.2041, 0.2214, 0.5862], ["O", 0.542, 0.4867, 0.8989], ["Ti", 0.909, 0.5913, 0.7751], ["O", 0.8251, 0.6119, 0.6396], ["O", 0.7669, 0.5151, 0.7541], ["Ti", 0.6316, 0.1406, 0.9221], ["O", 0.8194, 0.4968, 0.5302], ["Ti", 0.9672, 0.4662, 0.5378], ["O", 0.1179, 0.2017, 0.766], ["Al", 0.6438, 0.9679, 0.7819], ["O", 0.7617, 0.2031, 0.8904], ["Ti", 0.4491, 0.0553, 0.8339], ["O", 0.4536, 0.3417, 0.6009], ["Al", 0.5311, 0.6361, 0.6633], ["Ti", 0.0792, 0.4363, 0.8574], ["O", 0.2046, 0.7632, 0.7211], ["Ti", 0.6619, 0.5732, 0.5201], ["Al", 0.5321, 0.5322, 0.9498], ["O", 0.8516, 0.8621, 0.9756], ["O", 0.8336, 0.9728, 0.7775], ["O", 0.4175, 0.0295, 0.7138], ["O", 0.67, 0.0174, 0.7287], ["Ti", 0.0903, 0.651, 0.7053], ["O", 0.384, 0.5926, 0.6738], ["O", 0.9725, 0.4091, 0.7556], ["O", 0.8416, 0.7053, 0.8098], ["Al", 0.1914, 0.0747, 0.7842], ["O", 0.9925, 0.2587, 0.6456], ["O", 0.5193, 0.7384, 0.6243], ["Al", 0.6685, 0.1371, 0.6142], ["Ti", 0.5595, 0.6813, 0.7563], ["O", 0.0803, 0.9628, 0.8057], ["O", 0.2314, 0.0037, 0.9556], ["O", 0.7868, 0.6943, 0.8885], ["O", 0.2096, 0.38, 0.885], ["O", 0.7224, 0.29, 0.6191], ["O", 0.5969, 0.494, 0.4764], ["Al", 0.7552, 0.1825, 0.8339], ["O", 0.9214, 0.6261, 0.7137], ["O", 0.7703, 0.7165, 0.5627], ["Ti", 0.9199, 0.9597, 0.8248], ["O", 0.3888, 0.3767, 0.4539], ["O", 0.3613, 0.6141, 0.8579], ["O", 0.6626, 0.9051, 0.5183], ["O", 0.7607, 0.6878, 0.4844], ["Ti", 0.9197, 0.6606, 0.8593], ["O", 0.1665, 0.5077, 0.7198], ["O", 0.4771, 0.971, 0.4819], ["Ti", 0.1521, 0.2551, 0.9139], ["O", 0.7699, 0.9078, 0.86], ["Al", 0.0447, 0.2211, 0.5957], ["O", 0.6249, 0.1395, 0.4554], ["O", 0.6393, 0.6684, 0.7053], ["Ti", 0.2657, 0.1445, 0.5343], ["O", 0.2693, 0.7215, 0.5888], ["O", 0.125, 0.6428, 0.4509], ["O", 0.8601, 0.3744, 0.9867], ["O", 0.3352, 0.8818, 0.6544], ["O", 0.9766, 0.8229, 0.8665], ["O", 0.1015, 0.6479, 0.6512], ["Al", 0.536, 0.013, 0.5358], ["O", 0.4207, 0.4272, 0.9783], ["O", 0.05, 0.6926, 0.7728], ["O", 0.4149, 0.126, 0.5384], ["O", 0.2713, 0.7891, 0.813], ["O", 0.9978, 0.0667, 0.5925], ["O", 0.3245, 0.7654, 0.4804], ["Ti", 0.601, 0.4033, 0.6108], ["O", 0.3175, 0.1216, 0.8128], ["O", 0.3557, 0.9453, 0.8708], ["O", 0.0316, 0.7404, 0.9488], ["O", 0.776, 0.2979, 0.7991], ["O", 0.2264, 0.9602, 0.7485], ["O", 0.8079, 0.3996, 0.6881], ["Ti", 0.3387, 0.8858, 0.7094], ["O", 0.1855, 0.0015, 0.5369], ["O", 0.8012, 0.0932, 0.6399], ["O", 0.233, 0.3089, 0.9603], ["O", 0.2994, 0.3565, 0.6678], ["Al", 0.9221, 0.1704, 0.8968], ["O", 0.2227, 0.4751, 0.5953], ["O", 0.1567, 0.4256, 0.8082], ["O", 0.6937, 0.009, 0.9519], ["O", 0.4484, 0.773, 0.7351], ["Ti", 0.1373, 0.3573, 0.7599], ["O", 0.0195, 0.6056, 0.5734], ["O", 0.471, 0.3746, 0.8221], ["O", 0.2219, 0.5548, 0.9537], ["O", 0.927, 0.014, 0.9114], ["Ti", 0.8614, 0.8734, 0.9067], ["O", 0.9025, 0.114, 0.8401], ["Ti", 0.8437, 0.2532, 0.6617], ["Ti", 0.392, 0.8127, 0.6033], ["Al", 0.1611, 0.6171, 0.601], ["Al", 0.8326, 0.0375, 0.7256], ["O", 0.2252, 0.2185, 0.4856], ["Ti", 0.4628, 0.3653, 0.7672], ["Ti", 0.3233, 0.4778, 0.7041], ["O", 0.5653, 0.139, 0.6549], ["O", 0.9515, 0.8528, 0.5375], ["Ti", 0.2975, 0.347, 0.6119], ["O", 0.6408, 0.0923, 0.8167], ["Ti", 0.1616, 0.8192, 0.777], ["O", 0.5636, 0.757, 0.4498], ["O", 0.6337, 0.0875, 0.5675], ["O", 0.986, 0.3216, 0.5612], ["O", 0.8352, 0.198, 0.719], ["O", 0.0038, 0.2162, 0.9464], ["Ti", 0.8226, 0.3517, 0.7502], ["O", 0.4485, 0.8889, 0.556], ["O", 0.0634, 0.5879, 0.8855], ["Ti", 0.478, 0.7963, 0.497], ["O", 0.6111, 0.5025, 0.6556], ["O", 0.0225, 0.4546, 0.4848], ["O", 0.5789, 0.2402, 0.9611], ["O", 0.5261, 0.7876, 0.8635], ["O", 0.3787, 0.8686, 0.9932], ["O", 0.9179, 0.8435, 0.6209], ["O", 0.5532, 0.259, 0.7382], ["O", 0.0051, 0.3004, 0.8777], ["O", 0.3111, 0.3497, 0.7483], ["O", 0.5182, 0.1127, 0.8875], ["O", 0.5395, 0.6771, 0.528], ["O", 0.6741, 0.5149, 0.9694], ["O", 0.4714, 0.5183, 0.7459], ["O", 0.2323, 0.7841, 0.9009], ["Ti", 0.6633, 0.7488, 0.8423], ["Al", 0.922, 0.9896, 0.6386], ["Ti", 0.7925, 0.8211, 0.5181], ["O", 0.1623, 0.1064, 0.8874], ["Ti", 0.8928, 0.7027, 0.5983], ["O", 0.5918, 0.6114, 0.8159], ["O", 0.6214, 0.4886, 0.5674], ["O", 0.8453, 0.8734, 0.4558], ["Al", 0.1501, 0.6638, 0.9238], ["O", 0.4855, 0.9594, 0.7936], ["O", 0.9826, 0.0514, 0.4884], ["O", 0.9374, 0.9817, 0.6922]]}, "definitions": "The barrier for holes is the channel's valence edge less the insulator's, and that for electrons is the insulator's conduction edge less the channel's. By our own rule, the glass's valence edge passes over one filled level for every 20 anions, which in oxides usually puts it 0.2 to 0.7 eV under the highest, and with nitrogen can put it further. Its conduction edge passes over up to as many empty levels that are spread over fewer than ten atoms.", "run_times": ["r²SCAN and HSE06 on the channel's crystal in our DFT code (8 atoms): 227 s on 16 vCPUs (AMD EPYC).", "melt, quench and vibrations of the glass with PET-MAD, 6 runs (114 atoms): 1,011 to 3,259 s each on 4 vCPUs (AMD EPYC, Intel Xeon).", "r²SCAN relaxation of the glass in our DFT code, 6 runs (114 atoms): 155 to 1,145 s each on 16 vCPUs (AMD EPYC, Intel Xeon).", "levels of the glass in our DFT code, once with HSE06 and twice with dielectric-dependent PBE0, 6 runs (114 atoms): 428 to 789 s each on 16 vCPUs (AMD EPYC, Intel Xeon).", "melt and quench of the insulator on the channel with PET-MAD, 10 runs (235 atoms): 754 to 1,261 s each on 16 vCPUs (Intel Xeon).", "r²SCAN relaxation of the stack in our DFT code, 10 runs (235 atoms): 223 to 607 s each on 16 vCPUs (Intel Xeon)."]}